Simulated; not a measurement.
{"formula": "CuCrZrS4", "space_group": "P2", "property": "magnetic ground state among collinear orders", "method": {"name": "r²SCAN", "program": "dft", "known_error": "On insulators without a U in our tests, it told rightly whether a magnet has a net moment or is an antiferromagnet in 124 of 135, missed measured ordered moments by 0.4 μB on average, and gave an order to 9 of 22 that really have none. Its competing phases and elements may have used any of our builds. Put on one zero, their energies agreed within 0.13 meV per atom in nine of ten, but about one magnetic run in fifty ended in another state."}, "notes": ["The moments are spins alone, and a site's is that within a sphere whose radius is about 0.4 of its atom's shortest bond.", "A label such as Cr1 counts that element's sites, in the structure's order."], "caution": "Some of these results are doubtful; see the notes after them.", "structure": {"cell": {"a": 5.971, "b": 7.225, "c": 6.11, "beta": 97.44}, "sites": [["Cu", "1a", 0, 0, 0], ["Cu", "1a", 0, 0.4535, 0], ["Cr", "1c", 0.5, 0.3828, 0], ["Cr", "1d", 0.5, 0.1276, 0.5], ["Zr", "1c", 0.5, 0.8965, 0], ["Zr", "1d", 0.5, 0.62, 0.5], ["S", "2e", 0.2544, 0.8907, 0.3113], ["S", "2e", 0.2554, 0.6236, 0.8148], ["S", "2e", 0.2624, 0.1471, 0.7976], ["S", "2e", 0.2696, 0.369, 0.2959]], "relaxed_in": "r²SCAN", "starting_structure": "a calculated one from the Alexandria database"}, "values": {"magnetic_order": "antiferromagnetic", "kind_of_order_is_decided_in_this_method": true, "net_moment_μB_per_formula_unit": 0.0, "site_moments_μB": {"Cr1": [2.71, -2.71], "Cr2": [2.78, -2.78], "S4": [0.03, -0.03]}, "list_of_orders": [{"order": "the ground state's order (spins opposed in none of the Cr1–Cr2 pairs at 3.57 Å, none of the Cr1–Cr1 pairs at 5.97 Å and all of the Cr1–Cr2 pairs at 6.19 Å)", "energy_meV_per_magnetic_atom": -2.7}, {"order": "spins opposed in none of the Cr1–Cr2 pairs at 3.57 Å, all of the Cr1–Cr1 pairs at 5.97 Å and all of the Cr1–Cr2 pairs at 6.19 Å", "energy_meV_per_magnetic_atom": -1.6}, {"order": "parallel spins", "energy_meV_per_magnetic_atom": 0}, {"order": "spins opposed in all of the Cr1–Cr2 pairs at 3.57 Å, none of the Cr1–Cr1 pairs at 5.97 Å and none of the Cr1–Cr2 pairs at 6.19 Å", "energy_meV_per_magnetic_atom": 11.6}]}, "ground_state": {"method": "r²SCAN", "program": "dft", "energy_above_hull_meV_per_atom": 76}, "notes_on_the_results": {"notes": ["By their coarse meshes of k-points, the list's energies can be several meV off.", "The crystal lies 76 meV per atom above another structure of this formula, one from the Materials Project in space group Imma.", "Spins are parallel out to 6.11 Å, and opposed in all of the Cr1–Cr2 pairs at 6.19 Å and in none at 6.61 Å. The spins form (010) layers 1.8 to 5.4 Å apart, two up and two down.", "This is the lowest state found from 14 collinear starts. The list's distances and energies, per Cr, are from rougher runs with fewer k-points, on the structure relaxed from parallel spins. With the full k-points, and relaxed only where that promised a gain, this state lies 2.5 meV per Cr below parallel spins. Relaxing this order promised next to no gain, so its structure is the one to which the parallel start relaxed. The list leaves out further states, from +0.9 up.", "Without a U, the gap in r²SCAN of a compound with moments on an open d shell can be several times too narrow."]}}